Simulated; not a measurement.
{"material": "amorphous Hf₀.₅Si₀.₅O₁.₇₁N₀.₁₉ on GaN", "family": "amorphous insulators on GaN and silicon carbide", "design": {"channel": "GaN", "host": "Hf", "guest": "Si", "share": 0.5, "nitrogen": 0.1}, "what": "one periodic stack of amorphous Hf₀.₅Si₀.₅O₁.₇₁N₀.₁₉ and GaN(0001), with two interfaces", "formula": "Ga120Hf19H18N128O73Si19", "method": "Quenched from the melt with the learned potential PET-MAD, and partly relaxed in r²SCAN with the channel's inner planes held. The barriers use this stack's line-up, HSE06 edges for the channel, and dielectric-dependent PBE0 edges for the vibrating glass. The channel is two mirrored halves, whose backs are capped with hydrogen and face each other across a gap.", "check_against_measurements": {"summary": "Barriers for holes were compared with 18 photoemission values from three groups, mostly of simple oxides on GaN. A change of insulator within one group's values was 0.63 eV off, against 1.03 eV for predicting no change, but among the metal oxides alone it was hardly better than predicting no change. Barriers for electrons failed the same check (1.6 eV off, no better than no change), and oxynitrides, the interface's own dipole and the other properties are unchecked.", "properties": {"barrier for holes": {"bar": "missed, with an error in a change of 0.63 eV, where 0.5 was allowed and predicting no change gives 1.03", "least_change_taken_as_resolved": "0.65 eV"}}, "failed": {"barrier for electrons": "an error in a change of 1.63 eV, against a bar of 0.50 and 1.60 for predicting no change"}}, "known_limit": "Against 12 measured cases on GaN and SiC, ten of this method's conduction edges were within about 0.8 eV, as often high as low. MgO's was about 3 eV too low, and that of an oxide of Al and Ti 1.5 eV too high. So a change in the barrier for electrons between insulators was no better than predicting none.", "caveats": ["By our own rule, a cell is partly crystallised if its cations' strongest Bragg peak is over half a perfect crystal's. Glassy ones have 0.15 to 0.4 of it, and some lie between.", "The hybrid's gaps of these glasses can miss those of real films by about 2 eV either way. Silica's is 9.9 eV against a measured 8.9 (Afanas'ev and Stesmans, 2000), and MgO's barriers on GaN are 2.3 eV for holes and 0.1 for electrons, against a measured 1.2 and 2.8 (Supardan and colleagues, 2019)."], "against_photoemission": "This very pair wasn't compared. In the check's HfO₂ on GaN, the barrier for holes is 0.31 eV above the median of 2 series of measurements (whose values span 1.3 eV). In the check's SiO₂ on GaN, the barrier for holes is within 0.1 eV of the median of 2 series of measurements (whose values span 1.2 eV). Nitrogen moves the valence edge, and this design may miss by another amount.", "quench_ps": 13.8, "partly_crystallised": false, "strongest_bragg_peak_of_the_cations": 0.208, "barriers_ev": {"electrons": 2.077, "holes": 1.12}, "r2scan_gap_at_one_k_point_ev": 2.219, "largest_force_left_ev_angstrom": 0.102, "structure_from_learned_potential": {"lattice_angstrom": [[9.567, 5.524, 0.0], [-9.567, 5.524, 0.0], [0.0, 0.0, 45.426]], "sites_fractional": [["Ga", 0.9906, 0.499, 0.6193], ["Ga", 0.1617, 0.8365, 0.6177], ["Ga", 0.9978, 0.0033, 0.6128], ["Ga", 0.1662, 0.3352, 0.6178], ["Ga", 0.331, 0.6675, 0.6164], ["Ga", 0.3324, 0.1699, 0.6129], ["Ga", 0.4989, 0.5038, 0.6169], ["Ga", 0.6643, 0.8368, 0.6176], ["Ga", 0.4979, 0.0004, 0.6184], ["Ga", 0.6598, 0.3337, 0.6172], ["Ga", 0.8321, 0.6715, 0.6172], ["Ga", 0.8268, 0.1675, 0.6204], ["N", 0.1615, 0.6678, 0.6045], ["N", 0.3308, 0.9988, 0.6034], ["N", 0.1653, 0.1701, 0.601], ["N", 0.3314, 0.502, 0.6029], ["N", 0.4966, 0.834, 0.6033], ["N", 0.4972, 0.3387, 0.6021], ["N", 0.6653, 0.6713, 0.6035], ["N", 0.83, 0.0044, 0.6035], ["N", 0.6641, 0.1674, 0.6033], ["N", 0.8276, 0.5027, 0.6034], ["N", 0.9982, 0.8349, 0.6024], ["N", 0.9957, 0.3328, 0.6055], ["Ga", 0.1655, 0.6664, 0.561], ["Ga", 0.3334, 0.9988, 0.5603], ["Ga", 0.1668, 0.168, 0.559], ["Ga", 0.3331, 0.4999, 0.5602], ["Ga", 0.4996, 0.8335, 0.5605], ["Ga", 0.5008, 0.3349, 0.5596], ["Ga", 0.6667, 0.6675, 0.5605], ["Ga", 0.8319, 0.0012, 0.5604], ["Ga", 0.6668, 0.1666, 0.5608], ["Ga", 0.8328, 0.5003, 0.5607], ["Ga", 0.9999, 0.8326, 0.5597], ["Ga", 0.9989, 0.3327, 0.5616], ["N", 0.0, 0.5, 0.5464], ["N", 0.1667, 0.8333, 0.5464], ["N", 0.0, 0.0, 0.5464], ["N", 0.1667, 0.3333, 0.5464], ["N", 0.3333, 0.6667, 0.5464], ["N", 0.3333, 0.1667, 0.5464], ["N", 0.5, 0.5, 0.5464], ["N", 0.6667, 0.8333, 0.5464], ["N", 0.5, 0.0, 0.5464], ["N", 0.6667, 0.3333, 0.5464], ["N", 0.8333, 0.6667, 0.5464], ["N", 0.8333, 0.1667, 0.5464], ["Ga", 0.0, 0.5, 0.5033], ["Ga", 0.1667, 0.8333, 0.5033], ["Ga", 0.0, 0.0, 0.5033], ["Ga", 0.1667, 0.3333, 0.5033], ["Ga", 0.3333, 0.6667, 0.5033], ["Ga", 0.3333, 0.1667, 0.5033], ["Ga", 0.5, 0.5, 0.5033], ["Ga", 0.6667, 0.8333, 0.5033], ["Ga", 0.5, 0.0, 0.5033], ["Ga", 0.6667, 0.3333, 0.5033], ["Ga", 0.8333, 0.6667, 0.5033], ["Ga", 0.8333, 0.1667, 0.5033], ["N", 0.1667, 0.6667, 0.4892], ["N", 0.3333, 1.0, 0.4892], ["N", 0.1667, 0.1667, 0.4892], ["N", 0.3333, 0.5, 0.4892], ["N", 0.5, 0.8333, 0.4892], ["N", 0.5, 0.3333, 0.4892], ["N", 0.6667, 0.6667, 0.4892], ["N", 0.8333, 1.0, 0.4892], ["N", 0.6667, 0.1667, 0.4892], ["N", 0.8333, 0.5, 0.4892], ["N", 0.0, 0.8333, 0.4892], ["N", 1.0, 0.3333, 0.4892], ["Ga", 0.1667, 0.6667, 0.4461], ["Ga", 0.3333, 1.0, 0.4461], ["Ga", 0.1667, 0.1667, 0.4461], ["Ga", 0.3333, 0.5, 0.4461], ["Ga", 0.5, 0.8333, 0.4461], ["Ga", 0.5, 0.3333, 0.4461], ["Ga", 0.6667, 0.6667, 0.4461], ["Ga", 0.8333, 1.0, 0.4461], ["Ga", 0.6667, 0.1667, 0.4461], ["Ga", 0.8333, 0.5, 0.4461], ["Ga", 0.0, 0.8333, 0.4461], ["Ga", 1.0, 0.3333, 0.4461], ["N", 0.0, 0.5, 0.432], ["N", 0.1667, 0.8333, 0.432], ["N", 0.0, 0.0, 0.432], ["N", 0.1667, 0.3333, 0.432], ["N", 0.3333, 0.6667, 0.432], ["N", 0.3333, 0.1667, 0.432], ["N", 0.5, 0.5, 0.432], ["N", 0.6667, 0.8333, 0.432], ["N", 0.5, 0.0, 0.432], ["N", 0.6667, 0.3333, 0.432], ["N", 0.8333, 0.6667, 0.432], ["N", 0.8333, 0.1667, 0.432], ["Ga", 0.0, 0.5, 0.389], ["Ga", 0.1667, 0.8333, 0.389], ["Ga", 0.0, 0.0, 0.389], ["Ga", 0.1667, 0.3333, 0.389], ["Ga", 0.3333, 0.6667, 0.389], ["Ga", 0.3333, 0.1667, 0.389], ["Ga", 0.5, 0.5, 0.389], ["Ga", 0.6667, 0.8333, 0.389], ["Ga", 0.5, 0.0, 0.389], ["Ga", 0.6667, 0.3333, 0.389], ["Ga", 0.8333, 0.6667, 0.389], ["Ga", 0.8333, 0.1667, 0.389], ["N", 0.1667, 0.6667, 0.3749], ["N", 0.3333, 1.0, 0.3749], ["N", 0.1667, 0.1667, 0.3749], ["N", 0.3333, 0.5, 0.3749], ["N", 0.5, 0.8333, 0.3749], ["N", 0.5, 0.3333, 0.3749], ["N", 0.6667, 0.6667, 0.3749], ["N", 0.8333, 1.0, 0.3749], ["N", 0.6667, 0.1667, 0.3749], ["N", 0.8333, 0.5, 0.3749], ["N", 0.0, 0.8333, 0.3749], ["N", 1.0, 0.3333, 0.3749], ["H", 0.3333, 1.0, 0.3524], ["H", 0.1667, 0.1667, 0.3524], ["H", 0.3333, 0.5, 0.3524], ["H", 0.5, 0.8333, 0.3524], ["H", 0.6667, 0.6667, 0.3524], ["H", 0.6667, 0.1667, 0.3524], ["H", 0.8333, 0.5, 0.3524], ["H", 0.0, 0.8333, 0.3524], ["H", 1.0, 0.3333, 0.3524], ["Ga", 0.9966, 0.5002, 0.0029], ["Ga", 0.1647, 0.8504, 0.0008], ["Ga", 0.996, 0.9947, 0.9969], ["Ga", 0.1555, 0.3201, 0.0023], ["Ga", 0.324, 0.661, 0.9963], ["Ga", 0.3358, 0.1659, 0.9991], ["Ga", 0.497, 0.498, 0.9999], ["Ga", 0.6865, 0.8428, 0.9998], ["Ga", 0.4994, 0.9965, 0.9977], ["Ga", 0.6669, 0.3336, 0.0045], ["Ga", 0.8289, 0.6676, 0.9963], ["Ga", 0.8285, 0.1645, 0.0019], ["N", 0.1658, 0.6753, 0.0121], ["N", 0.3371, 0.0018, 0.0144], ["N", 0.1683, 0.16, 0.0146], ["N", 0.3261, 0.4956, 0.0122], ["N", 0.5026, 0.8272, 0.0102], ["N", 0.4986, 0.3345, 0.0155], ["N", 0.6641, 0.6644, 0.013], ["N", 0.8409, 0.0085, 0.0165], ["N", 0.659, 0.1638, 0.0155], ["N", 0.8329, 0.5056, 0.0145], ["N", 0.9904, 0.8268, 0.0141], ["N", 0.9951, 0.3342, 0.0157], ["Ga", 0.1677, 0.669, 0.0565], ["Ga", 0.3346, 0.0011, 0.057], ["Ga", 0.1667, 0.1643, 0.0569], ["Ga", 0.3328, 0.4997, 0.0563], ["Ga", 0.5008, 0.8325, 0.0554], ["Ga", 0.4987, 0.3331, 0.0577], ["Ga", 0.6671, 0.6663, 0.0564], ["Ga", 0.8351, 0.001, 0.0579], ["Ga", 0.6651, 0.1653, 0.0578], ["Ga", 0.8335, 0.5023, 0.0575], ["Ga", 0.9979, 0.8324, 0.0567], ["Ga", 0.999, 0.3326, 0.0581], ["N", 0.0, 0.5, 0.0713], ["N", 0.1667, 0.8333, 0.0713], ["N", 0.0, 0.0, 0.0713], ["N", 0.1667, 0.3333, 0.0713], ["N", 0.3333, 0.6667, 0.0713], ["N", 0.3333, 0.1667, 0.0713], ["N", 0.5, 0.5, 0.0713], ["N", 0.6667, 0.8333, 0.0713], ["N", 0.5, 0.0, 0.0713], ["N", 0.6667, 0.3333, 0.0713], ["N", 0.8333, 0.6667, 0.0713], ["N", 0.8333, 0.1667, 0.0713], ["Ga", 0.0, 0.5, 0.1143], ["Ga", 0.1667, 0.8333, 0.1143], ["Ga", 0.0, 0.0, 0.1143], ["Ga", 0.1667, 0.3333, 0.1143], ["Ga", 0.3333, 0.6667, 0.1143], ["Ga", 0.3333, 0.1667, 0.1143], ["Ga", 0.5, 0.5, 0.1143], ["Ga", 0.6667, 0.8333, 0.1143], ["Ga", 0.5, 0.0, 0.1143], ["Ga", 0.6667, 0.3333, 0.1143], ["Ga", 0.8333, 0.6667, 0.1143], ["Ga", 0.8333, 0.1667, 0.1143], ["N", 0.1667, 0.6667, 0.1284], ["N", 0.3333, 1.0, 0.1284], ["N", 0.1667, 0.1667, 0.1284], ["N", 0.3333, 0.5, 0.1284], ["N", 0.5, 0.8333, 0.1284], ["N", 0.5, 0.3333, 0.1284], ["N", 0.6667, 0.6667, 0.1284], ["N", 0.8333, 1.0, 0.1284], ["N", 0.6667, 0.1667, 0.1284], ["N", 0.8333, 0.5, 0.1284], ["N", 0.0, 0.8333, 0.1284], ["N", 1.0, 0.3333, 0.1284], ["Ga", 0.1667, 0.6667, 0.1715], ["Ga", 0.3333, 1.0, 0.1715], ["Ga", 0.1667, 0.1667, 0.1715], ["Ga", 0.3333, 0.5, 0.1715], ["Ga", 0.5, 0.8333, 0.1715], ["Ga", 0.5, 0.3333, 0.1715], ["Ga", 0.6667, 0.6667, 0.1715], ["Ga", 0.8333, 1.0, 0.1715], ["Ga", 0.6667, 0.1667, 0.1715], ["Ga", 0.8333, 0.5, 0.1715], ["Ga", 0.0, 0.8333, 0.1715], ["Ga", 1.0, 0.3333, 0.1715], ["N", 0.0, 0.5, 0.1856], ["N", 0.1667, 0.8333, 0.1856], ["N", 0.0, 0.0, 0.1856], ["N", 0.1667, 0.3333, 0.1856], ["N", 0.3333, 0.6667, 0.1856], ["N", 0.3333, 0.1667, 0.1856], ["N", 0.5, 0.5, 0.1856], ["N", 0.6667, 0.8333, 0.1856], ["N", 0.5, 0.0, 0.1856], ["N", 0.6667, 0.3333, 0.1856], ["N", 0.8333, 0.6667, 0.1856], ["N", 0.8333, 0.1667, 0.1856], ["Ga", 0.0, 0.5, 0.2287], ["Ga", 0.1667, 0.8333, 0.2287], ["Ga", 0.0, 0.0, 0.2287], ["Ga", 0.1667, 0.3333, 0.2287], ["Ga", 0.3333, 0.6667, 0.2287], ["Ga", 0.3333, 0.1667, 0.2287], ["Ga", 0.5, 0.5, 0.2287], ["Ga", 0.6667, 0.8333, 0.2287], ["Ga", 0.5, 0.0, 0.2287], ["Ga", 0.6667, 0.3333, 0.2287], ["Ga", 0.8333, 0.6667, 0.2287], ["Ga", 0.8333, 0.1667, 0.2287], ["N", 0.1667, 0.6667, 0.2428], ["N", 0.3333, 1.0, 0.2428], ["N", 0.1667, 0.1667, 0.2428], ["N", 0.3333, 0.5, 0.2428], ["N", 0.5, 0.8333, 0.2428], ["N", 0.5, 0.3333, 0.2428], ["N", 0.6667, 0.6667, 0.2428], ["N", 0.8333, 1.0, 0.2428], ["N", 0.6667, 0.1667, 0.2428], ["N", 0.8333, 0.5, 0.2428], ["N", 0.0, 0.8333, 0.2428], ["N", 1.0, 0.3333, 0.2428], ["H", 0.3333, 1.0, 0.2652], ["H", 0.1667, 0.1667, 0.2652], ["H", 0.3333, 0.5, 0.2652], ["H", 0.5, 0.8333, 0.2652], ["H", 0.6667, 0.6667, 0.2652], ["H", 0.6667, 0.1667, 0.2652], ["H", 0.8333, 0.5, 0.2652], ["H", 0.0, 0.8333, 0.2652], ["H", 1.0, 0.3333, 0.2652], ["N", 0.2007, 0.3202, 0.658], ["Hf", 0.9874, 0.0981, 0.8089], ["Si", 0.808, 0.6111, 0.8636], ["O", 0.0706, 0.9022, 0.7354], ["O", 0.9142, 0.0558, 0.7639], ["O", 0.6717, 0.8144, 0.7522], ["O", 0.1687, 0.5, 0.7023], ["O", 0.7409, 0.2359, 0.8513], ["O", 0.8325, 0.8136, 0.7083], ["O", 0.7883, 0.1477, 0.6625], ["N", 0.7416, 0.1857, 0.7634], ["Si", 0.5705, 0.3813, 0.8278], ["O", 0.1397, 0.9732, 0.9686], ["O", 0.8224, 0.8687, 0.9695], ["O", 0.4479, 0.6833, 0.8553], ["O", 0.1035, 0.3719, 0.9222], ["O", 0.2766, 0.497, 0.8162], ["O", 0.3729, 0.3756, 0.7115], ["O", 0.0401, 0.5578, 0.9141], ["Si", 0.5324, 0.349, 0.95], ["Hf", 0.4771, 0.1473, 0.6793], ["O", 0.8041, 0.6478, 0.7611], ["O", 0.4202, 0.9343, 0.9606], ["O", 0.3087, 0.6431, 0.6574], ["Hf", 0.986, 0.4153, 0.8769], ["Si", 0.8063, 0.129, 0.8546], ["O", 0.1347, 0.8222, 0.6602], ["Si", 0.3904, 0.9439, 0.9267], ["O", 0.669, 0.5289, 0.8439], ["Si", 0.3074, 0.3838, 0.8015], ["O", 0.5175, 0.4811, 0.9595], ["O", 0.1823, 0.931, 0.8272], ["O", 0.2489, 0.5948, 0.9582], ["Si", 0.2898, 0.5958, 0.8433], ["O", 0.005, 0.285, 0.7332], ["N", 0.97, 0.5024, 0.6604], ["Hf", 0.0123, 0.881, 0.6859], ["Si", 0.0729, 0.2168, 0.9339], ["O", 0.3168, 0.1545, 0.6543], ["N", 0.151, 0.0857, 0.6994], ["O", 0.9665, 0.2321, 0.8635], ["O", 0.3372, 0.4229, 0.7666], ["O", 0.361, 0.0469, 0.7202], ["O", 0.0093, 0.9039, 0.918], ["Hf", 0.7512, 0.4594, 0.7516], ["O", 0.7961, 0.0839, 0.8206], ["O", 0.595, 0.3691, 0.9158], ["O", 0.5417, 0.0662, 0.9102], ["O", 0.1864, 0.1698, 0.9258], ["Si", 0.0632, 0.4514, 0.7308], ["O", 0.9823, 0.9886, 0.8458], ["Hf", 0.6804, 0.6395, 0.6867], ["O", 0.9675, 0.9009, 0.7959], ["Si", 0.6506, 0.9925, 0.6727], ["Si", 0.557, 0.8045, 0.7292], ["O", 0.668, 0.8665, 0.6579], ["O", 0.4502, 0.3979, 0.8131], ["O", 0.0571, 0.2201, 0.9689], ["Si", 0.899, 0.1949, 0.7597], ["O", 0.468, 0.9489, 0.8493], ["O", 0.9695, 0.4603, 0.9617], ["Si", 0.387, 0.3378, 0.7456], ["Si", 0.2165, 0.0511, 0.7294], ["Si", 0.1568, 0.011, 0.9331], ["O", 0.1757, 0.7384, 0.7176], ["O", 0.362, 0.8079, 0.9079], ["O", 0.185, 0.2283, 0.8085], ["O", 0.0331, 0.0249, 0.653], ["N", 0.4277, 0.8253, 0.7447], ["N", 0.6297, 0.3162, 0.6575], ["O", 0.8336, 0.6438, 0.9519], ["O", 0.9197, 0.4579, 0.7242], ["O", 0.9687, 0.4586, 0.8338], ["O", 0.2768, 0.9885, 0.9183], ["O", 0.2713, 0.1742, 0.7533], ["Hf", 0.04, 0.6317, 0.8098], ["O", 0.6349, 0.9574, 0.709], ["Hf", 0.5128, 0.8474, 0.8801], ["O", 0.4535, 0.0487, 0.7841], ["O", 0.6597, 0.3526, 0.8029], ["Hf", 0.7376, 0.0681, 0.9258], ["Hf", 0.8078, 0.294, 0.8055], ["O", 0.5198, 0.6722, 0.7067], ["Si", 0.1095, 0.5062, 0.9402], ["N", 0.5048, 0.9974, 0.6604], ["Hf", 0.1515, 0.6557, 0.6775], ["Hf", 0.5379, 0.0575, 0.7459], ["Si", 0.1796, 0.1646, 0.6672], ["Hf", 0.8315, 0.4807, 0.9314], ["O", 0.5427, 0.3643, 0.7504], ["O", 0.1977, 0.7818, 0.7787], ["O", 0.8236, 0.4848, 0.8816], ["Si", 0.2483, 0.7325, 0.749], ["O", 0.5107, 0.2602, 0.8529], ["O", 0.5135, 0.5361, 0.6579], ["O", 0.2396, 0.7006, 0.8279], ["O", 0.7366, 0.0952, 0.9668], ["O", 0.1864, 0.5167, 0.8699], ["O", 0.6302, 0.2083, 0.7105], ["Hf", 0.8674, 0.8463, 0.7545], ["Hf", 0.3349, 0.4903, 0.6833], ["O", 0.7162, 0.0101, 0.8772], ["O", 0.6797, 0.3587, 0.9633], ["Hf", 0.3442, 0.9176, 0.8156], ["O", 0.7329, 0.5087, 0.7052], ["N", 0.9421, 0.7056, 0.8388], ["Si", 0.0159, 0.8785, 0.8302], ["O", 0.8032, 0.2816, 0.9098], ["O", 0.7811, 0.6913, 0.89], ["O", 0.9258, 0.0994, 0.9205], ["O", 0.9054, 0.4859, 0.782], ["O", 0.838, 0.7196, 0.6573], ["Hf", 0.812, 0.8036, 0.9272], ["O", 0.1662, 0.5605, 0.7556], ["Hf", 0.7924, 0.3719, 0.6844], ["O", 0.6538, 0.8553, 0.9193], ["O", 0.9808, 0.2792, 0.7901], ["O", 0.4053, 0.2018, 0.9603], ["Hf", 0.6188, 0.2468, 0.8856]]}, "structure_after_r2scan": {"lattice_angstrom": [[9.567, 5.524, 0.0], [-9.567, 5.524, 0.0], [0.0, 0.0, 45.426]], "sites_fractional": [["Ga", 0.9934, 0.4975, 0.6199], ["Ga", 0.1646, 0.8343, 0.6182], ["Ga", 0.0005, 0.0016, 0.6136], ["Ga", 0.1697, 0.3331, 0.6185], ["Ga", 0.3341, 0.6658, 0.6167], ["Ga", 0.3357, 0.1682, 0.6132], ["Ga", 0.5027, 0.5031, 0.6172], ["Ga", 0.6673, 0.8354, 0.6178], ["Ga", 0.5013, 0.9988, 0.6188], ["Ga", 0.6632, 0.3324, 0.618], ["Ga", 0.8353, 0.6708, 0.6175], ["Ga", 0.8298, 0.1663, 0.6204], ["N", 0.1647, 0.6665, 0.6048], ["N", 0.3336, 0.9971, 0.6037], ["N", 0.168, 0.1681, 0.6014], ["N", 0.3345, 0.5004, 0.6033], ["N", 0.4995, 0.8325, 0.6035], ["N", 0.5003, 0.3374, 0.6025], ["N", 0.6687, 0.6706, 0.6036], ["N", 0.8332, 0.0032, 0.6038], ["N", 0.667, 0.1664, 0.6034], ["N", 0.8306, 0.5018, 0.6038], ["N", 0.0015, 0.834, 0.6027], ["N", 0.9991, 0.3315, 0.6057], ["Ga", 0.1659, 0.6662, 0.5612], ["Ga", 0.3336, 0.9984, 0.5604], ["Ga", 0.167, 0.1678, 0.5593], ["Ga", 0.3334, 0.4997, 0.5605], ["Ga", 0.5, 0.8335, 0.5607], ["Ga", 0.5012, 0.3349, 0.5599], ["Ga", 0.6671, 0.6674, 0.5606], ["Ga", 0.8325, 0.0012, 0.5606], ["Ga", 0.6671, 0.1666, 0.561], ["Ga", 0.833, 0.5001, 0.561], ["Ga", 0.0003, 0.8326, 0.56], ["Ga", 0.9993, 0.3326, 0.5618], ["N", 0.0, 0.5, 0.5464], ["N", 0.1667, 0.8333, 0.5464], ["N", 0.0, 0.0, 0.5464], ["N", 0.1667, 0.3333, 0.5464], ["N", 0.3333, 0.6667, 0.5464], ["N", 0.3333, 0.1667, 0.5464], ["N", 0.5, 0.5, 0.5464], ["N", 0.6667, 0.8333, 0.5464], ["N", 0.5, 0.0, 0.5464], ["N", 0.6667, 0.3333, 0.5464], ["N", 0.8333, 0.6667, 0.5464], ["N", 0.8333, 0.1667, 0.5464], ["Ga", 0.0, 0.5, 0.5033], ["Ga", 0.1667, 0.8333, 0.5033], ["Ga", 0.0, 0.0, 0.5033], ["Ga", 0.1667, 0.3333, 0.5033], ["Ga", 0.3333, 0.6667, 0.5033], ["Ga", 0.3333, 0.1667, 0.5033], ["Ga", 0.5, 0.5, 0.5033], ["Ga", 0.6667, 0.8333, 0.5033], ["Ga", 0.5, 0.0, 0.5033], ["Ga", 0.6667, 0.3333, 0.5033], ["Ga", 0.8333, 0.6667, 0.5033], ["Ga", 0.8333, 0.1667, 0.5033], ["N", 0.1667, 0.6667, 0.4892], ["N", 0.3333, 1.0, 0.4892], ["N", 0.1667, 0.1667, 0.4892], ["N", 0.3333, 0.5, 0.4892], ["N", 0.5, 0.8333, 0.4892], ["N", 0.5, 0.3333, 0.4892], ["N", 0.6667, 0.6667, 0.4892], ["N", 0.8333, 1.0, 0.4892], ["N", 0.6667, 0.1667, 0.4892], ["N", 0.8333, 0.5, 0.4892], ["N", 0.0, 0.8333, 0.4892], ["N", 1.0, 0.3333, 0.4892], ["Ga", 0.1667, 0.6667, 0.4461], ["Ga", 0.3333, 1.0, 0.4461], ["Ga", 0.1667, 0.1667, 0.4461], ["Ga", 0.3333, 0.5, 0.4461], ["Ga", 0.5, 0.8333, 0.4461], ["Ga", 0.5, 0.3333, 0.4461], ["Ga", 0.6667, 0.6667, 0.4461], ["Ga", 0.8333, 1.0, 0.4461], ["Ga", 0.6667, 0.1667, 0.4461], ["Ga", 0.8333, 0.5, 0.4461], ["Ga", 0.0, 0.8333, 0.4461], ["Ga", 1.0, 0.3333, 0.4461], ["N", 0.0, 0.5, 0.432], ["N", 0.1667, 0.8333, 0.432], ["N", 0.0, 0.0, 0.432], ["N", 0.1667, 0.3333, 0.432], ["N", 0.3333, 0.6667, 0.432], ["N", 0.3333, 0.1667, 0.432], ["N", 0.5, 0.5, 0.432], ["N", 0.6667, 0.8333, 0.432], ["N", 0.5, 0.0, 0.432], ["N", 0.6667, 0.3333, 0.432], ["N", 0.8333, 0.6667, 0.432], ["N", 0.8333, 0.1667, 0.432], ["Ga", 0.0, 0.5, 0.389], ["Ga", 0.1667, 0.8333, 0.389], ["Ga", 0.0, 0.0, 0.389], ["Ga", 0.1667, 0.3333, 0.389], ["Ga", 0.3333, 0.6667, 0.389], ["Ga", 0.3333, 0.1667, 0.389], ["Ga", 0.5, 0.5, 0.389], ["Ga", 0.6667, 0.8333, 0.389], ["Ga", 0.5, 0.0, 0.389], ["Ga", 0.6667, 0.3333, 0.389], ["Ga", 0.8333, 0.6667, 0.389], ["Ga", 0.8333, 0.1667, 0.389], ["N", 0.1667, 0.6667, 0.3749], ["N", 0.3333, 1.0, 0.3749], ["N", 0.1667, 0.1667, 0.3749], ["N", 0.3333, 0.5, 0.3749], ["N", 0.5, 0.8333, 0.3749], ["N", 0.5, 0.3333, 0.3749], ["N", 0.6667, 0.6667, 0.3749], ["N", 0.8333, 1.0, 0.3749], ["N", 0.6667, 0.1667, 0.3749], ["N", 0.8333, 0.5, 0.3749], ["N", 0.0, 0.8333, 0.3749], ["N", 1.0, 0.3333, 0.3749], ["H", 0.3333, 1.0, 0.3524], ["H", 0.1667, 0.1667, 0.3524], ["H", 0.3333, 0.5, 0.3524], ["H", 0.5, 0.8333, 0.3524], ["H", 0.6667, 0.6667, 0.3524], ["H", 0.6667, 0.1667, 0.3524], ["H", 0.8333, 0.5, 0.3524], ["H", 0.0, 0.8333, 0.3524], ["H", 1.0, 0.3333, 0.3524], ["Ga", 0.9974, 0.499, 0.0019], ["Ga", 0.1675, 0.8497, 0.0007], ["Ga", 0.9985, 0.9937, 0.9979], ["Ga", 0.1575, 0.3206, 0.0023], ["Ga", 0.3246, 0.6607, 0.996], ["Ga", 0.3379, 0.1647, 0.9992], ["Ga", 0.4993, 0.4966, 0.999], ["Ga", 0.6877, 0.8423, 0.0001], ["Ga", 0.5002, 0.9951, 0.9979], ["Ga", 0.6691, 0.3339, 0.0038], ["Ga", 0.8324, 0.665, 0.9978], ["Ga", 0.8287, 0.1625, 0.0017], ["N", 0.1663, 0.6739, 0.0119], ["N", 0.3388, 0.0014, 0.0148], ["N", 0.1703, 0.1603, 0.0146], ["N", 0.3288, 0.4958, 0.0117], ["N", 0.5037, 0.826, 0.0104], ["N", 0.501, 0.3345, 0.0153], ["N", 0.6658, 0.6635, 0.0129], ["N", 0.8424, 0.0075, 0.0167], ["N", 0.6604, 0.1637, 0.0152], ["N", 0.8349, 0.5031, 0.0149], ["N", 0.9937, 0.8271, 0.0146], ["N", 0.9959, 0.3332, 0.0153], ["Ga", 0.1674, 0.6687, 0.0563], ["Ga", 0.3346, 0.0011, 0.0571], ["Ga", 0.1671, 0.1645, 0.057], ["Ga", 0.3333, 0.4999, 0.0561], ["Ga", 0.5007, 0.8322, 0.0554], ["Ga", 0.4992, 0.3332, 0.0575], ["Ga", 0.6669, 0.6659, 0.0564], ["Ga", 0.8352, 0.0011, 0.0581], ["Ga", 0.6651, 0.1655, 0.0576], ["Ga", 0.8338, 0.5016, 0.0576], ["Ga", 0.9985, 0.8325, 0.0571], ["Ga", 0.9988, 0.3327, 0.0578], ["N", 0.0, 0.5, 0.0713], ["N", 0.1667, 0.8333, 0.0713], ["N", 0.0, 0.0, 0.0713], ["N", 0.1667, 0.3333, 0.0713], ["N", 0.3333, 0.6667, 0.0713], ["N", 0.3333, 0.1667, 0.0713], ["N", 0.5, 0.5, 0.0713], ["N", 0.6667, 0.8333, 0.0713], ["N", 0.5, 0.0, 0.0713], ["N", 0.6667, 0.3333, 0.0713], ["N", 0.8333, 0.6667, 0.0713], ["N", 0.8333, 0.1667, 0.0713], ["Ga", 0.0, 0.5, 0.1143], ["Ga", 0.1667, 0.8333, 0.1143], ["Ga", 0.0, 0.0, 0.1143], ["Ga", 0.1667, 0.3333, 0.1143], ["Ga", 0.3333, 0.6667, 0.1143], ["Ga", 0.3333, 0.1667, 0.1143], ["Ga", 0.5, 0.5, 0.1143], ["Ga", 0.6667, 0.8333, 0.1143], ["Ga", 0.5, 0.0, 0.1143], ["Ga", 0.6667, 0.3333, 0.1143], ["Ga", 0.8333, 0.6667, 0.1143], ["Ga", 0.8333, 0.1667, 0.1143], ["N", 0.1667, 0.6667, 0.1284], ["N", 0.3333, 1.0, 0.1284], ["N", 0.1667, 0.1667, 0.1284], ["N", 0.3333, 0.5, 0.1284], ["N", 0.5, 0.8333, 0.1284], ["N", 0.5, 0.3333, 0.1284], ["N", 0.6667, 0.6667, 0.1284], ["N", 0.8333, 1.0, 0.1284], ["N", 0.6667, 0.1667, 0.1284], ["N", 0.8333, 0.5, 0.1284], ["N", 0.0, 0.8333, 0.1284], ["N", 1.0, 0.3333, 0.1284], ["Ga", 0.1667, 0.6667, 0.1715], ["Ga", 0.3333, 1.0, 0.1715], ["Ga", 0.1667, 0.1667, 0.1715], ["Ga", 0.3333, 0.5, 0.1715], ["Ga", 0.5, 0.8333, 0.1715], ["Ga", 0.5, 0.3333, 0.1715], ["Ga", 0.6667, 0.6667, 0.1715], ["Ga", 0.8333, 1.0, 0.1715], ["Ga", 0.6667, 0.1667, 0.1715], ["Ga", 0.8333, 0.5, 0.1715], ["Ga", 0.0, 0.8333, 0.1715], ["Ga", 1.0, 0.3333, 0.1715], ["N", 0.0, 0.5, 0.1856], ["N", 0.1667, 0.8333, 0.1856], ["N", 0.0, 0.0, 0.1856], ["N", 0.1667, 0.3333, 0.1856], ["N", 0.3333, 0.6667, 0.1856], ["N", 0.3333, 0.1667, 0.1856], ["N", 0.5, 0.5, 0.1856], ["N", 0.6667, 0.8333, 0.1856], ["N", 0.5, 0.0, 0.1856], ["N", 0.6667, 0.3333, 0.1856], ["N", 0.8333, 0.6667, 0.1856], ["N", 0.8333, 0.1667, 0.1856], ["Ga", 0.0, 0.5, 0.2287], ["Ga", 0.1667, 0.8333, 0.2287], ["Ga", 0.0, 0.0, 0.2287], ["Ga", 0.1667, 0.3333, 0.2287], ["Ga", 0.3333, 0.6667, 0.2287], ["Ga", 0.3333, 0.1667, 0.2287], ["Ga", 0.5, 0.5, 0.2287], ["Ga", 0.6667, 0.8333, 0.2287], ["Ga", 0.5, 0.0, 0.2287], ["Ga", 0.6667, 0.3333, 0.2287], ["Ga", 0.8333, 0.6667, 0.2287], ["Ga", 0.8333, 0.1667, 0.2287], ["N", 0.1667, 0.6667, 0.2428], ["N", 0.3333, 1.0, 0.2428], ["N", 0.1667, 0.1667, 0.2428], ["N", 0.3333, 0.5, 0.2428], ["N", 0.5, 0.8333, 0.2428], ["N", 0.5, 0.3333, 0.2428], ["N", 0.6667, 0.6667, 0.2428], ["N", 0.8333, 1.0, 0.2428], ["N", 0.6667, 0.1667, 0.2428], ["N", 0.8333, 0.5, 0.2428], ["N", 0.0, 0.8333, 0.2428], ["N", 1.0, 0.3333, 0.2428], ["H", 0.3333, 1.0, 0.2652], ["H", 0.1667, 0.1667, 0.2652], ["H", 0.3333, 0.5, 0.2652], ["H", 0.5, 0.8333, 0.2652], ["H", 0.6667, 0.6667, 0.2652], ["H", 0.6667, 0.1667, 0.2652], ["H", 0.8333, 0.5, 0.2652], ["H", 0.0, 0.8333, 0.2652], ["H", 1.0, 0.3333, 0.2652], ["N", 0.2082, 0.3174, 0.6586], ["Hf", 0.9956, 0.0911, 0.8131], ["Si", 0.8136, 0.5921, 0.8659], ["O", 0.0796, 0.9008, 0.7366], ["O", 0.9276, 0.0548, 0.7665], ["O", 0.6837, 0.82, 0.7527], ["O", 0.1763, 0.4941, 0.703], ["O", 0.7398, 0.216, 0.8472], ["O", 0.8415, 0.8102, 0.7093], ["O", 0.7946, 0.1452, 0.6627], ["N", 0.7527, 0.1893, 0.7653], ["Si", 0.579, 0.3899, 0.8297], ["O", 0.1437, 0.9729, 0.9688], ["O", 0.8264, 0.8705, 0.9698], ["O", 0.4542, 0.6738, 0.8567], ["O", 0.1039, 0.3698, 0.9215], ["O", 0.2813, 0.4937, 0.8157], ["O", 0.3843, 0.3746, 0.7117], ["O", 0.0377, 0.5517, 0.9122], ["Si", 0.5355, 0.3427, 0.9488], ["Hf", 0.4838, 0.1449, 0.6801], ["O", 0.807, 0.6483, 0.7621], ["O", 0.4123, 0.9243, 0.9617], ["O", 0.315, 0.6401, 0.6578], ["Hf", 0.991, 0.398, 0.8766], ["Si", 0.8002, 0.1064, 0.8519], ["O", 0.1407, 0.8171, 0.6608], ["Si", 0.3922, 0.9392, 0.9274], ["O", 0.6682, 0.5338, 0.8485], ["Si", 0.3148, 0.3809, 0.8016], ["O", 0.5188, 0.4745, 0.9586], ["O", 0.1791, 0.8989, 0.8262], ["O", 0.2459, 0.5913, 0.9579], ["Si", 0.2969, 0.5864, 0.8439], ["O", 0.0191, 0.2853, 0.7376], ["N", 0.9771, 0.4988, 0.6611], ["Hf", 0.0194, 0.8778, 0.6865], ["Si", 0.0787, 0.2173, 0.9338], ["O", 0.3248, 0.1518, 0.6545], ["N", 0.161, 0.0823, 0.6998], ["O", 0.9642, 0.2141, 0.8592], ["O", 0.3513, 0.4218, 0.767], ["O", 0.3706, 0.0441, 0.7213], ["O", 0.0115, 0.9033, 0.9188], ["Hf", 0.7632, 0.4649, 0.752], ["O", 0.7888, 0.0283, 0.822], ["O", 0.5969, 0.3557, 0.9147], ["O", 0.5445, 0.0604, 0.9123], ["O", 0.1924, 0.1697, 0.9262], ["Si", 0.074, 0.4486, 0.732], ["O", 0.0093, 0.987, 0.8493], ["Hf", 0.6886, 0.6387, 0.6874], ["O", 0.9659, 0.8896, 0.799], ["Si", 0.6574, 0.9903, 0.6728], ["Si", 0.5679, 0.8053, 0.7294], ["O", 0.6733, 0.8632, 0.6582], ["O", 0.4571, 0.403, 0.8153], ["O", 0.0639, 0.2251, 0.9686], ["Si", 0.9082, 0.1915, 0.7632], ["O", 0.4718, 0.9442, 0.8513], ["O", 0.969, 0.4632, 0.9607], ["Si", 0.3985, 0.3353, 0.7457], ["Si", 0.226, 0.0483, 0.73], ["Si", 0.1609, 0.01, 0.9334], ["O", 0.1851, 0.7342, 0.7185], ["O", 0.3651, 0.8022, 0.909], ["O", 0.1943, 0.2247, 0.8083], ["O", 0.04, 0.0216, 0.6539], ["N", 0.4394, 0.8251, 0.7453], ["N", 0.6364, 0.3156, 0.6585], ["O", 0.8408, 0.6437, 0.9552], ["O", 0.9305, 0.4549, 0.7249], ["O", 0.9813, 0.4605, 0.8345], ["O", 0.2779, 0.9828, 0.9185], ["O", 0.282, 0.1725, 0.7536], ["Hf", 0.0559, 0.6382, 0.8119], ["O", 0.6444, 0.9569, 0.709], ["Hf", 0.5153, 0.8371, 0.8815], ["O", 0.4659, 0.0478, 0.7851], ["O", 0.676, 0.3735, 0.8047], ["Hf", 0.7427, 0.063, 0.9258], ["Hf", 0.8193, 0.3101, 0.8059], ["O", 0.5299, 0.6711, 0.7075], ["Si", 0.1073, 0.5046, 0.9392], ["N", 0.5111, 0.9957, 0.6609], ["Hf", 0.1594, 0.6512, 0.6783], ["Hf", 0.5499, 0.0583, 0.7469], ["Si", 0.1875, 0.1613, 0.6677], ["Hf", 0.8301, 0.4878, 0.929], ["O", 0.5534, 0.3597, 0.7509], ["O", 0.2142, 0.7787, 0.7796], ["O", 0.818, 0.4511, 0.8782], ["Si", 0.261, 0.7294, 0.7495], ["O", 0.5224, 0.261, 0.8529], ["O", 0.5217, 0.5358, 0.6582], ["O", 0.2515, 0.6966, 0.83], ["O", 0.7336, 0.0835, 0.9671], ["O", 0.1925, 0.5002, 0.87], ["O", 0.6381, 0.2059, 0.7109], ["Hf", 0.8767, 0.8482, 0.7559], ["Hf", 0.3432, 0.4871, 0.6835], ["O", 0.7139, 0.0095, 0.8785], ["O", 0.6854, 0.361, 0.9625], ["Hf", 0.3564, 0.9121, 0.816], ["O", 0.7445, 0.5102, 0.7063], ["N", 0.9459, 0.6958, 0.8425], ["Si", 0.0193, 0.8664, 0.8324], ["O", 0.8083, 0.2695, 0.9088], ["O", 0.805, 0.645, 0.8992], ["O", 0.9318, 0.0993, 0.9208], ["O", 0.9216, 0.4974, 0.7828], ["O", 0.8441, 0.7173, 0.6577], ["Hf", 0.8176, 0.7962, 0.9295], ["O", 0.1803, 0.5581, 0.7562], ["Hf", 0.8, 0.3699, 0.6851], ["O", 0.6612, 0.8439, 0.9184], ["O", 0.9781, 0.2675, 0.795], ["O", 0.4108, 0.1969, 0.9605], ["Hf", 0.6264, 0.2334, 0.8843]]}, "definitions": "The barrier for holes is the channel's valence edge less the insulator's, and that for electrons is the insulator's conduction edge less the channel's. By our own rule, the glass's valence edge passes over one filled level for every 20 anions, which in oxides usually puts it 0.2 to 0.7 eV under the highest, and with nitrogen can put it further. Its conduction edge passes over up to as many empty levels that are spread over fewer than ten atoms.", "run_times": ["r²SCAN and HSE06 on the channel's crystal (4 atoms): 11 s on 16 vCPUs (Intel Xeon).", "melt, quench and vibrations of the glass with PET-MAD, 6 runs (110 atoms): 925 to 1,493 s each on 4 vCPUs (Intel Xeon).", "r²SCAN relaxation of the glass in the DFT code, 6 runs (110 atoms): 160 to 501 s each on 16 vCPUs (AMD EPYC).", "levels of the glass in the DFT code, once with HSE06 and twice with dielectric-dependent PBE0, 6 runs (110 atoms): 530 to 707 s each on 16 vCPUs (AMD EPYC, Intel Xeon).", "melt and quench of the insulator on the channel with PET-MAD, 10 runs (287 atoms): 1,069 to 3,709 s each on 16 vCPUs (AMD EPYC, Intel Xeon).", "r²SCAN relaxation of the stack in the DFT code, 10 runs (377 atoms): 346 to 1,302 s each on 16 vCPUs (AMD EPYC, Intel Xeon)."]}